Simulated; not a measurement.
{"fragment": "CH3CH2OH", "formula": "C2H6O", "covered_by": "dmpd*, 2 in the cell, or 1.3 a nm²", "abbreviations": {"dmpd": "2,4-dimethylpentadienyl, C7H11"}, "face": "Ru(0001)", "about": "Part of a network of reactions for the thermal atomic layer deposition of Ru on itself. The slab was cut from the crystal at rev-vdW-DF2's lattice (a = 2.711, c = 4.276 Å), and is 6.4 Å thick, with its lowest 50% of atoms held. In rev-vdW-DF2's tests of this slab with Cl, CO and an adatom, a finer k-mesh than the energies' moved an energy of adsorption by up to 0.01 eV (0.5%), a wider cell (where the site was the same) by 0.01 eV (0.6%), and more held layers by 0.07 eV (3.3%), where the percentages are of those energies' mean size.", "method": "Plane-wave PAW DFT in our DFT code. rev-vdW-DF2 made the structures and vibrations, from starts that learned potentials proposed, and r²SCAN+rVV10, optB88-vdW and RPBE are single points on those structures. optB88-vdW is close kin to rev-vdW-DF2, so their agreement shows little. RPBE has no dispersion, so it binds large fragments too weakly, to the slab and to each other. A star marks what is adsorbed. Energies are electronic, with no zero-point energy unless they say so. PET-MAD ran with D3 dispersion. The slab is Ru100, with its lowest 50 atoms held, in a cell of 1.59 nm² by 25 Å, with a dipole correction. Its k-mesh is 2×2 shifted for structures and 3×3 shifted for energies, which are extrapolated from a Gaussian smearing of 0.2 eV. Each energy had a search for lower electronic states. rev-vdW-DF2's also tested for a magnet, and the other methods have spin only where it found one. In a bond or a structure the slab's atoms are marked (s) and the layer's (l), and z is from the slab's highest atom under the layer alone. Atoms count as bonded within 1.22 times the sum of their covalent radii plus 0.1 Å, and hollows of different stacking aren't told apart. Wavenumbers are with the slab held still, so by the reduced mass the stretch of a bond to one of its atoms is too low, by up to about half where that atom is much the lighter. The layer is held still too, so the stretch of a heavy atom's bond to one of its light atoms can be several times too low. The layer's copies are spectators, and whatever the equation names is added to them. Every structure has that same count, which stay whole on the slab but are arranged anew, and its energy is taken against the layer alone, as its own search arranged it, which needn't be the lowest way. What is added can squeeze the spectators into the rest of a small cell, which can cost more than on a wide face at this coverage. Only a metal atom that is added, bare or in a complex, may bond to spectators, and not if one of its ligands is their like. Any other bond to one counts as another species, and so as another step. Whether such a layer would form, or last at a process's temperature, isn't tested here.", "the_layer_alone_in_rev-vdW-DF2": {"copies_by_their_bonds": {"C to 1 Ru (×3); C to 3 Ru (×2); H to 1 Ru": 2}}, "known_errors": ["Against 9 binding energies of H, O and small molecules on Ru, Rh and Ir, derived from measurements, the mean absolute error was 0.33 eV (29% of the mean size) in rev-vdW-DF2, 0.49 (43%) in r²SCAN+rVV10, 0.33 (29%) in optB88-vdW and 0.29 (25%) in RPBE. In rev-vdW-DF2, all of them were too strong. RPBE's error is mostly that of NH₃ and two alkanes, which it binds too weakly or not at all. In rev-vdW-DF2, 7 differences between them of over 0.2 eV (0.61 on average) were 25% off, and 100% had the right sign. So rev-vdW-DF2 missed our pass mark (0.2 eV and 25%, with differences under 50% off and 85% right in sign). Trends between faces are barely tested. No measured case had a halogen, a precursor or a large ligand, or was on Mo or a compound.", "That check is of clean faces. Among spectators only two values were checked, water's binding among O on Ru and CO's barrier to burning among O on Rh (with 0.44 of a layer, against the measured 0.5), and the mean absolute error was 0.18 eV (20% of the mean size) in rev-vdW-DF2, 0.33 (37%) in r²SCAN+rVV10, 0.18 (21%) in optB88-vdW and 0.27 (30%) in RPBE. These are too few for a pass.", "A lower arrangement may exist. A fragment that is no step's reactant has seldom had such a start.", "Of 161 random states and tops on covered faces, a search twice as long from another seed found one lower by over 0.1 eV for 29 (18%), by 1.12 eV at most, and only a higher one for 25. It found one for 1 of the 2 that had none.", "In 14 random cases with no spin in the narrower cells, VASP's r²SCAN+rVV10 gave the saddles' heights over their two ends within 0.008 eV of this program's on average (1.0% of their mean size), and 0.04 eV at worst."], "search": "The learned potential PET-MAD relaxed 73 starts, and then 32 changes to the lowest. Another learned potential relaxed the lowest again. DFT relaxed 4 of the proposed structures.", "reaction": "CH3CH2OH(g) → CH3CH2OH*", "its_energy_eV": {"covered": {"rev-vdW-DF2": -0.69, "r²SCAN+rVV10": -0.86, "optB88-vdW": -0.75, "RPBE": 0.15, "range": "1.01 eV, 165% of their mean size (0.17 eV without RPBE)", "signs": "differ, but only by RPBE's"}, "clean": {"rev-vdW-DF2": -0.83, "r²SCAN+rVV10": -1.02, "optB88-vdW": -0.88, "RPBE": -0.03}}, "rise_from_the_clean_face_eV": {"rev-vdW-DF2": 0.14, "r²SCAN+rVV10": 0.15, "optB88-vdW": 0.13, "RPBE": 0.18, "range": "0.05 eV, 33% of their mean size (0.02 eV without RPBE)", "signs": "agree"}, "in_rev-vdW-DF2": {"bonded": "O to 1 Ru", "bonded_on_the_clean_face": "O to 1 Ru", "bonds_to_the_slab_Å": {"O8–Ru(s)": [2.34]}, "own_bonds_Å": {"C1–H2": 1.1, "C1–H3": 1.1, "C1–H4": 1.11, "C1–C5": 1.51, "C5–H6": 1.11, "C5–H7": 1.1, "C5–O8": 1.46, "O8–H9": 0.99}, "bader_charge_e": -0.04, "bader_charges_e": {"C1": 0.02, "H2": 0.0, "H3": -0.0, "H4": 0.01, "C5": 0.44, "H6": 0.01, "H7": 0.0, "O8": -1.06, "H9": 0.54}, "work_function_eV": {"the_layer_alone": 3.85, "with_it": 3.58}, "wavenumbers_cm-1": "47 64 85 105 151 195 274 399 524 777 840 997 1030 1120 1203 1246 1344 1376 1415 1425 1441 2843 2882 2943 2974 3008 3374", "to_the_nearest_spectators_Å": ["H9–H(l) 2.78", "O8–H(l) 2.83"], "structure_Å": "C1 0.00 0.00 3.42; H2 -0.85 0.31 4.05; H3 0.94 0.18 3.97; H4 0.00 0.63 2.51; C5 -0.15 -1.46 3.05; H6 -1.08 -1.63 2.48; H7 -0.16 -2.10 3.95; O8 0.99 -1.85 2.23; H9 0.97 -2.83 2.10; Ru(s) 0.97 -1.62 -0.10; H(l) 2.99 -4.58 2.86; H(l) 3.65 -1.00 2.71"}, "notes": ["Some of the clean face's values are from a cell of another width."], "run_times": ["a search for a fragment's layers with the learned potential PET-MAD (244 atoms): 5,777 s on 16 vCPUs (AMD EPYC).", "anneals by molecular dynamics, and relaxations with a learned potential, and not DFT (136 atoms): 109 s on one shared H100.", "relaxations with a learned potential, and not DFT, 2 runs (136 to 145 atoms): 1 to 3 s each on one shared H100.", "rev-vdW-DF2 relaxation of a slab in our DFT code, 8 runs (136 to 145 atoms): 233 to 1,200 s each on 16 vCPUs (AMD EPYC, Intel Xeon).", "rev-vdW-DF2 single point on a slab in our DFT code, with a search for lower electronic states, 4 runs (136 to 145 atoms): 92 to 1,024 s each on 16 vCPUs (AMD EPYC).", "a search for a fragment's poses with the learned potential PET-MAD (109 atoms): 677 s on 16 vCPUs (AMD EPYC).", "a search for a fragment's poses among spectators with the learned potential PET-MAD (145 atoms): 802 s on 16 vCPUs (Intel Xeon).", "r²SCAN+rVV10 single point on a slab in our DFT code, with a search for lower electronic states, 2 runs (136 to 145 atoms): 426 to 489 s each on 16 vCPUs (AMD EPYC).", "optB88-vdW single point on a slab in our DFT code, with a search for lower electronic states, 2 runs (136 to 145 atoms): 145 to 208 s each on 16 vCPUs (AMD EPYC, Intel Xeon).", "RPBE single point on a slab in our DFT code, with a search for lower electronic states, 2 runs (136 to 145 atoms): 117 to 337 s each on 16 vCPUs (AMD EPYC, Intel Xeon).", "rev-vdW-DF2 force constants of an adsorbate by finite differences in our DFT code, 2 runs (145 atoms): 950 to 1,484 s each on 16 vCPUs (AMD EPYC)."]}